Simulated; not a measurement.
{"formula": "YPdSn2", "space_group": "P4/nmm", "property": "orbital make-up of the electronic states", "method": {"name": "r²SCAN, with Löwdin's projections of the states", "program": "our DFT code", "known_error": "In our tests on 61 crystals, our DFT code and VASP agreed within 0.05 eV on a centre and 1 point on a share nine times in ten, but another choice of orbitals often changes a share by 10 to 60% of itself, and typically moves a centre by 0.1 eV, or by 0.3 for an early metal's d and 0.7 for a metal's p."}, "notes": ["Our DFT code projects the states on free atoms' orbitals, made orthogonal by Löwdin's method, and our own script averages over energy, so counts and shares are approximate.", "A shell's centre is the mean energy of the middle 80% of its filled states, over all its element's atoms, and its marks are the means around their 10% and 90% points. Its count includes its share of the bonds, so a formally empty shell has one too.", "Energies are from the Fermi level, and states are counted down to −12 eV, or −17 for Y 4d, Sn 5s and Sn 5p. A shell may have gaps between its marks, so its centre is a mean and needn't be a level. Weight in a distant band can pull a mark far out, and the centre too.", "Densities of states are of both spins, and are converged to about 5%, except beside narrow peaks and in dips. Those at the Fermi level are averaged over about 0.1 eV, so beside a steep edge they take in its tail.", "The rest of the states lies in shells that aren't named, such as most elements' outer s, or in no orbital, as between the atoms. Most metals' empty p shells aren't projected on, so their neighbours' counts and shares take in part of that weight.", "The d shell of Y is wide enough to take in part of the neighbours' states, so its weight in the filled states and at the Fermi level can be too high.", "These states are calculated without spin–orbit coupling, which would split Sn 5p."], "caution": "The crystal's structure or ground state is in some doubt; see the notes after the results.", "structure": {"origin_choice": 2, "cell": {"a": 4.334, "c": 9.971}, "sites": [["Y", "2c", 0.25, 0.25, 0.255], ["Pd", "2c", 0.25, 0.25, 0.8223], ["Sn", "2a", 0.75, 0.25, 0], ["Sn", "2c", 0.25, 0.25, 0.5577]], "relaxed_in": "r²SCAN", "starting_structure": "a calculated one from the Alexandria database"}, "values": {"filled_shells": {"Y 4d": {"electrons_per_atom": 2.0, "centre_eV": -2.63, "lower_mark_eV": -7.0, "upper_mark_eV": -0.5}, "Pd 4d": {"electrons_per_atom": 9.3, "centre_eV": -3.7, "lower_mark_eV": -4.8, "upper_mark_eV": -2.2}, "Sn 5s": {"electrons_per_atom": 1.4, "centre_eV": -7.65, "lower_mark_eV": -10.2, "upper_mark_eV": -2.7}, "Sn 5p": {"electrons_per_atom": 2.8, "centre_eV": -3.16, "lower_mark_eV": -7.1, "upper_mark_eV": -0.9}}, "states_at_the_fermi_level_per_eV_per_atom": 0.29, "mean_states_per_eV_per_atom_in_ranges_from_the_fermi_level": {"−1.5 to 0 eV": 0.44, "−0.3 to 0 eV": 0.27, "0 to 0.3 eV": 0.38, "0 to 1.5 eV": 0.51}, "shares_at_the_fermi_level_percent": {"Sn 5p": 38, "Y 4d": 35, "Pd 4d": 13, "Sn 5s": 9, "the rest": 5}, "states_at_the_fermi_level_per_eV_per_atom_of_its_element": {"Y 4d": 0.42, "Pd 4d": 0.15, "Sn 5s": 0.05, "Sn 5p": 0.22}}, "ground_state": {"method": "r²SCAN", "program": "our DFT code", "energy_above_hull_meV_per_atom": 42, "magnetic_order": "none"}, "notes_on_the_results": {"notes": ["Within 1.5 eV of the Fermi level the density of states, per eV and atom and averaged over about 0.1 eV, is highest (1.04) at +0.85 eV. It stays above half of that from +0.73 to +1.23 eV. Within 1.5 eV of the Fermi level it is lowest (0.27) at −0.15 eV.", "The remaining notes are on the crystal's structure and ground state.", "The crystal lies 42 meV per atom above another structure of this formula, one from Alexandria in space group Pnma."]}, "run_times": {"this_property": ["Our DFT code, r²SCAN single point with density of states (8 atoms, 256 k-points, 1,575-point k-mesh for the density of states): 22 s on 16 vCPUs (Intel Xeon)."]}}